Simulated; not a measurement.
{"formula": "Ta2NiAs", "space_group": "Amm2", "property": "relaxed structure and formation energy", "method": {"name": "r²SCAN", "program": "dft", "known_error": "On compounds other than oxides and halides in our tests, it missed measured formation enthalpies by 0.06 eV per atom and volumes by 1.6% on average. Its competing phases and elements may have used any of our builds. Put on one zero, their energies agreed within 0.13 meV per atom in nine of ten, but about one magnetic run in fifty ended in another state."}, "notes": ["A learned potential took the relaxation's first steps, and DFT finished it. No distortion of lower symmetry was looked for, except any that an order of spins or orbitals brings, so the crystal may be unstable against one.", "The values with spin–orbit coupling rest on a further run, with no atom moved. All the others leave it out.", "The hull is built from a list of measured and predicted phases of these elements, in the same method. Most of those were relaxed by a learned potential and then loosely by DFT, which in a few left the potential's cell as it was.", "In our tests the cohesive energies of 22 transition metals missed by 0.4 eV per atom on average, and a compound carries its elements' errors in proportion.", "The states at the Fermi level are averaged over about 0.1 eV.", "A label such as Ta1 counts that element's sites, in the structure's order.", "The formation energy is relative to bcc Ta, ferromagnetic fcc Ni and black As (not its usual form)."], "caution": "Some of these results are doubtful; see the notes after them.", "structure": {"cell": {"a": 3.606, "b": 3.431, "c": 9.812}, "sites": [["Ta", "2a", 0, 0, 0], ["Ta", "2b", 0.5, 0, 0.3232], ["Ni", "2a", 0, 0, 0.7371], ["As", "2b", 0.5, 0, 0.5967]], "relaxed_in": "r²SCAN", "before_relaxation": {"source": "a calculated one from the Alexandria database", "space_group": "Amm2", "cell": {"a": 3.646, "b": 3.442, "c": 9.899}, "sites": [["Ta", "2a", 0, 0, 0], ["Ta", "2b", 0.5, 0, 0.3243], ["Ni", "2a", 0, 0, 0.738], ["As", "2b", 0.5, 0, 0.5971]]}}, "values": {"formation_energy_eV_per_atom": -0.427, "energy_above_hull_meV_per_atom": 60, "cohesive_energy_eV_per_atom": 6.29, "band_gap_eV": 0.0, "states_at_fermi_level_per_eV_per_atom": 0.43, "unenhanced_sommerfeld_coefficient_mJ_per_K2_per_mol_of_atoms": 1.02, "density_g_per_cm3": 13.55, "volume_Å3_per_atom": 15.18, "magnetic_order": "none", "formation_energy_with_spin_orbit_eV_per_atom": -0.428, "band_gap_with_spin_orbit_eV": 0.0, "states_at_fermi_level_with_spin_orbit_per_eV_per_atom": 0.43, "dimensions_of_bonding": 3, "is_polar": true, "nearest_neighbours_Å": {"Ni–As": 2.27, "Ta–Ni": 2.58}, "neighbours": {"Ta1": "3 Ni (1 at 2.58 and 2 at 2.89 Å), 4 As at 2.66 Å and 10 Ta (4 at 3.03 and 6 at 3.43 to 3.65 Å)", "Ta2": "4 Ni at 2.63 Å, 3 As (1 at 2.68 and 2 at 2.81 Å) and 6 Ta (4 at 3.03 and 2 at 3.43 Å)", "Ni": "2 As at 2.27 Å (105° apart) and 7 Ta (1 at 2.58, 4 at 2.63 and 2 at 2.89 Å)", "As": "2 Ni at 2.27 Å (105° apart) and 7 Ta (4 at 2.66, 1 at 2.68 and 2 at 2.81 Å)"}, "shortest_distances_of_other_pairs_Å": {"Ni–Ni": 3.43}, "lowest_mixture_of_other_formulas": [{"formula": "TaAs", "space_group": "I4_1md", "share_of_atoms": 0.375, "formation_energy_eV_per_atom": -0.636, "structure_is_from": "the Materials Project"}, {"formula": "Ta4NiAs", "space_group": "I422", "share_of_atoms": 0.375, "formation_energy_eV_per_atom": -0.434, "structure_is_by_analogy": true}, {"formula": "TaNi3", "space_group": "I4/mmm", "share_of_atoms": 0.25, "formation_energy_eV_per_atom": -0.341, "structure_is_from": "the Materials Project"}], "energy_above_that_mixture_meV_per_atom": 60}, "notes_on_the_results": {"notes": ["Through its 4 As, Ta1 shares edges with 6 Ta, and corners with 12 Ta (Ta–As–Ta 69 to 138°). Through its 3 As, Ta2 shares edges with 2 Ta, and corners with 14 Ta (Ta–As–Ta 69 to 142°). That count leaves out Ni.", "Another structure of this formula, one from Alexandria in space group P2_1/m, lies 31 meV per atom below the crystal. That structure has a formation energy of −0.458 eV per atom and 15.2 Å³ per atom, and is listed with 8 atoms in its primitive cell. On its own mesh of k-points, that structure's gap is zero in r²SCAN.", "No lower state came from starting with parallel or opposed spins."]}, "run_times": {"relaxation_and_ground_state": ["The learned potential PET-OMat, first guess at the structure, which DFT may not use (4 atoms): 8 s on 4 vCPUs (AMD EPYC).", "r²SCAN single point, 12 runs: from 8 s (4 atoms, 540 k-points, light settings) to 41 s (8 atoms, 270 k-points, spin-polarised, light settings) on 4 vCPUs (Intel Xeon), summing to 3.7 min.", "r²SCAN relaxation (4 atoms, 648 k-points, 6 steps): 20 s on 4 vCPUs (Intel Xeon).", "r²SCAN relaxation (4 atoms, 3,600 k-points, 6 steps): 31 s on 16 vCPUs (Intel Xeon).", "r²SCAN single point with band energies (4 atoms, 672 k-points, bands at 568 k-points): 28 s on 4 vCPUs (Intel Xeon).", "r²SCAN single point with density of states (4 atoms, 2,304 k-points): 28 s on 4 vCPUs (Intel Xeon).", "r²SCAN+SOC single point with density of states (4 atoms, 2,304 k-points): 38 s on 16 vCPUs (Intel Xeon).", "Together these used 39 vCPU-minutes."]}}